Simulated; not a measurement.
{"formula": "Ni2Au2In", "space_group": "P4/mbm", "property": "orbital make-up of the electronic states", "method": {"name": "r²SCAN, with Löwdin's projections of the states", "program": "our DFT code", "known_error": "In our tests on 61 crystals, our DFT code and VASP agreed within 0.05 eV on a centre and 1 point on a share nine times in ten, but another choice of orbitals often changes a share by 10 to 60% of itself, and typically moves a centre by 0.1 eV, or by 0.3 for an early metal's d and 0.7 for a metal's p."}, "notes": ["Our DFT code projects the states on free atoms' orbitals, made orthogonal by Löwdin's method, and our own script averages over energy, so counts and shares are approximate.", "A shell's centre is the mean energy of the middle 80% of its filled states, over all its element's atoms, and its marks are the means around their 10% and 90% points. Its count includes its share of the bonds, so a formally empty shell has one too.", "Energies are from the Fermi level, and states are counted down to −12 eV, or −17 for In 5s and In 5p. A shell may have gaps between its marks, so its centre is a mean and needn't be a level. Weight in a distant band can pull a mark far out, and the centre too.", "Densities of states are of both spins, and are converged to about 5%, except beside narrow peaks and in dips. Those at the Fermi level are averaged over about 0.1 eV, so beside a steep edge they take in its tail.", "The rest of the states lies in shells that aren't named, such as most elements' outer s, or in no orbital, as between the atoms. Most metals' empty p shells aren't projected on, so their neighbours' counts and shares take in part of that weight.", "These states are calculated without spin–orbit coupling, which would split Au 5d and In 5p."], "values": {"filled_shells": {"Ni 3d": {"electrons_per_atom": 9.0, "centre_eV": -1.33, "lower_mark_eV": -3.3, "upper_mark_eV": -0.5}, "Au 5d": {"electrons_per_atom": 9.7, "centre_eV": -4.53, "lower_mark_eV": -5.8, "upper_mark_eV": -2.3}, "In 5s": {"electrons_per_atom": 1.3, "centre_eV": -6.08, "lower_mark_eV": -8.7, "upper_mark_eV": -1.7}, "In 5p": {"electrons_per_atom": 2.3, "centre_eV": -3.97, "lower_mark_eV": -7.1, "upper_mark_eV": -1.1}}, "states_at_the_fermi_level_per_eV_per_atom": 0.46, "mean_states_per_eV_per_atom_in_ranges_from_the_fermi_level": {"−1.5 to 0 eV": 1.73, "−0.3 to 0 eV": 0.65, "0 to 0.3 eV": 0.43, "0 to 1.5 eV": 0.37}, "shares_at_the_fermi_level_percent": {"Ni 3d": 64, "Au 5d": 8, "In 5p": 8, "In 5s": 5, "the rest": 16}, "states_at_the_fermi_level_per_eV_per_atom_of_its_element": {"Ni 3d": 0.73, "Au 5d": 0.088, "In 5s": 0.12, "In 5p": 0.17}}, "structure": {"cell": {"a": 6.521, "c": 3.686}, "sites": [["Ni", "4g", 0.1282, 0.6282, 0], ["Au", "4h", 0.3353, 0.8353, 0.5], ["In", "2a", 0, 0, 0]], "relaxed_in": "r²SCAN", "starting_structure": "a calculated one from the Alexandria database"}, "ground_state": {"method": "r²SCAN", "program": "our DFT code", "energy_above_hull_meV_per_atom": 113, "magnetic_order": "none"}, "notes_on_the_results": {"notes": ["Within 1.5 eV of the Fermi level the density of states, per eV and atom and averaged over about 0.1 eV, is highest (2.51) at −1.30 eV. It stays above half of that from −2.18 to −0.33 eV, which reaches beyond those 1.5 eV. Within 1.5 eV of the Fermi level it is lowest (0.25) at the upper end of that range."]}, "run_times": {"this_property": ["Our DFT code, r²SCAN single point with density of states (10 atoms, 360 k-points, 1,800-point k-mesh for the density of states): 37 s on 16 vCPUs (Intel Xeon)."]}}